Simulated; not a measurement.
{"step": "CH2NH2* → CHNH2* + H*", "face": "ZrSi₂(021)", "about": "Part of a network of reactions for the thermal atomic layer deposition of ZrSi2 on itself. The slab was cut from the crystal at rev-vdW-DF2's lattice (a = 3.698, b = 14.789, c = 3.674 Å), and is 8.9 Å thick, with its lowest 56% of atoms held and Si outermost. In rev-vdW-DF2 it had the lowest surface energy, by only 2.8%, of 36 endings of 9 low-index faces that aren't polar, each in its smallest cell, at chemical potentials midway between those of the film's equilibria with its two neighbouring solids. In rev-vdW-DF2's tests of this slab with Cl, CO and an adatom, a finer k-mesh than the energies' moved an energy of adsorption by up to 0.02 eV (1.3%), a wider cell (where the site was the same) by 0.03 eV (2.3%), and more held layers by 0.10 eV (7.1%), where the percentages are of those energies' mean size. By rev-vdW-DF2's static energies this ending would take up more Si even at the film's Si-poor limit, so a lone fragment here binds to a face that would probably be partly covered.", "method": "Plane-wave PAW DFT in our DFT code. rev-vdW-DF2 made the structures and vibrations, from starts that learned potentials proposed, and r²SCAN+rVV10, optB88-vdW and RPBE are single points on those structures. optB88-vdW is close kin to rev-vdW-DF2, so their agreement shows little, and RPBE has no dispersion, so it binds large fragments too weakly. A star marks what is adsorbed. Each fragment is alone in its cell on a clean face, where a film that grows is crowded and rough. Energies are electronic, with no zero-point energy unless they say so. The slab is Zr18Si36, with its lowest 30 atoms held, in a cell of 0.92 nm² by 25 Å, with a dipole correction. Its k-mesh is 2×2 shifted for structures and 3×3 for energies, which are extrapolated from a Gaussian smearing of 0.2 eV. Each energy had a search for lower electronic states. rev-vdW-DF2's also tested for a magnet, and the other methods have spin only where it found one. Wavenumbers are with the slab held still, so by the reduced mass the stretch of a bond to one of its atoms is too low, by up to about half where that atom is much the lighter. Reactants and products are each at their lowest found, and apart, from runs that aren't among those timed here. Atoms count as bonded within 1.22 times the sum of their covalent radii plus 0.1 Å, and hollows of different stacking aren't told apart.", "search": "The learned potential PET-MAD began 18 scans and 40 guesses with the bonds half made, and refined the lowest, which it also tried at 24 other places. Another learned potential climbed from 32 copies of the lowest tops. DFT tried 2 of the lowest paths, and a lower one may exist. Moves between sites and conformers are taken to be faster than the step. One calculator jumped between all these structures, which is the likely cause of any warning on its trajectory's energy.", "known_errors": ["Against 15 barriers of small molecules on Ru, Rh, Ir and NiAl, derived from measurements (three are those of functionals that match molecular beams, one of them RPBE), the mean absolute error was 0.41 eV (46% of the mean size) in rev-vdW-DF2, 0.50 (55%) in r²SCAN+rVV10, 0.35 (39%) in optB88-vdW and 0.16 (18%) in RPBE. On average rev-vdW-DF2 put the 7 from the gas 0.56 eV (77%) too low, the 5 splittings on the surface 0.29 eV (31%) too low and the 3 recombinations 0.28 eV (22%) too high. In rev-vdW-DF2, 29 differences between them of over 0.2 eV (0.87 on average) were 58% off, and 86% had the right sign. So rev-vdW-DF2 missed our pass mark (0.2 eV and 25%, with differences under 50% off and 85% right in sign). RPBE met it. Trends between faces are barely tested. No measured case had a halogen, a precursor or a large ligand, or was on Mo or a silicide.", "A random 162 steps were searched again on PET-MAD alone, about three times as hard and from another seed. In rev-vdW-DF2 its top was over 0.1 eV lower (about 14% of a typical barrier) in 24, and that much higher in 11. Only 10 of the lower ones were converged saddles that lead to the products, and those were at most 0.5 eV lower.", "As a test of the program alone, VASP made r²SCAN+rVV10 single points on the same structures for 1099 steps of smaller fragments without spin. Its barriers differed from our DFT code's by a mean 0.004 eV (0.6% of their mean size), and by at most 0.03."], "outcome": "The top is a saddle that was converged on DFT's forces, with a negative curvature along its mode. DFT relaxations from its two sides gave the structures before and after it. Those could stop at 0.05 eV/Å, so either may be a shelf and no true minimum.", "top_above_the_reactants_eV": {"rev-vdW-DF2": 1.21, "r²SCAN+rVV10": 1.34, "optB88-vdW": 1.27, "RPBE": 1.36, "range": "0.15 eV, 12% of their mean size (0.13 eV without RPBE)"}, "reaction_energy_eV": {"rev-vdW-DF2": 0.25, "r²SCAN+rVV10": 0.26, "optB88-vdW": 0.3, "RPBE": 0.38, "range": "0.13 eV, 44% of their mean size (0.05 eV without RPBE)", "signs": "agree"}, "rates": {"about": "By transition-state theory, at kT/h over the highest in free energy of the top and the two sides, with no tunnelling, diffusion or count of equivalent paths. Where two fragments meet, a constant is per site, and is to be multiplied by both coverages. The adsorbate's atoms vibrate harmonically on a rigid slab, with imaginary modes and those under 50 cm⁻¹ raised to that, which understates the entropy of what is loosely bound.", "°C": [200, 300, 400], "forward": {"rev-vdW-DF2_zero_point_change_to_the_top_eV": -0.17, "rev-vdW-DF2_prefactor_over_the_top_at_300_°C_per_s": "3.3e+12", "log10_rate_constant_per_s": {"rev-vdW-DF2": [1.4, 3.4, 4.8], "r²SCAN+rVV10": [0.0, 2.2, 3.8], "optB88-vdW": [0.7, 2.8, 4.3], "RPBE": [-0.3, 2.0, 3.6], "range": [1.7, 1.4, 1.2], "range_without_RPBE": [1.4, 1.2, 1.0]}}, "backward": {"rev-vdW-DF2_zero_point_change_to_the_top_eV": -0.02, "rev-vdW-DF2_prefactor_over_the_top_at_300_°C_per_s": "4.5e+12", "log10_rate_constant_per_s": {"rev-vdW-DF2": [2.7, 4.5, 5.7], "r²SCAN+rVV10": [1.4, 3.3, 4.7], "optB88-vdW": [2.6, 4.3, 5.6], "RPBE": [2.4, 4.2, 5.5], "range": [1.3, 1.2, 1.0], "range_without_RPBE": [1.3, 1.2, 1.0]}}}, "in_rev-vdW-DF2": {"apart": {"CH2NH2*": "C to 1 Si; N to 1 Zr", "CHNH2*": "C to 1 Si and 1 Zr; N to 1 Zr", "H*": "H to 1 Si and 1 Zr"}, "along_the_path": {"before": {"eV_against_the_top_on_the_structures_mesh": -0.53, "parting_C1–H3_Å": 1.13, "bonded": "C to 1 Si and 1 Zr; H to 1 Zr; N to 1 Zr"}, "top": {"eV_against_the_top_on_the_structures_mesh": 0.0, "parting_C1–H3_Å": 1.6, "bonded": "C to 1 Si and 1 Zr; H to 1 Zr; N to 1 Zr"}, "after": {"eV_against_the_top_on_the_structures_mesh": -0.58, "parting_C1–H3_Å": 2.69, "bonded": "C to 1 Si and 1 Zr; H to 1 Si and 1 Zr; N to 1 Zr"}}, "at_the_top": {"bonds_to_the_slab_Å": {"C1–Si(s)": [1.92], "C1–Zr(s)": [2.48], "H3–Zr(s)": [2.0], "N4–Zr(s)": [2.4]}, "own_bonds_Å": {"C1–H2": 1.1, "C1–N4": 1.48, "N4–H5": 1.03, "N4–H6": 1.03}, "bader_charge_e": -1.06, "bader_charges_e": {"C1": -0.59, "H2": 0.03, "H3": -0.16, "N4": -1.07, "H5": 0.37, "H6": 0.36}, "work_function_eV": {"clean": 4.95, "with_it": 4.18}, "d_band_centre_of_the_bonded_atoms_when_clean_eV": 1.3, "largest_move_of_a_slab_atom_Å": 0.28, "wavenumbers_cm-1": "1129i 173 250 336 352 527 559 753 938 1000 1022 1141 1215 1479 1565 2928 3272 3373", "structure_Å": "C1 0.00 0.00 0.93; H2 -0.44 -0.42 1.84; H3 0.70 -1.38 0.50; N4 1.26 0.73 1.14; H5 1.16 1.46 1.86; H6 2.04 0.12 1.43; Zr(s) -0.49 -1.34 -1.10; Si(s) -1.22 1.19 0.05; Zr(s) 1.65 1.72 -1.01"}}, "run_times": ["a search for a fragment's poses with the learned potential PET-MAD (60 atoms): 131 s on 16 vCPUs (Intel Xeon).", "a search for a step's saddles with the learned potential PET-MAD (60 atoms): 1,061 s on 16 vCPUs (Intel Xeon).", "rev-vdW-DF2 search for a saddle and its ends in our DFT code, with the learned potential PET-MAD choosing the steps (60 atoms): 279 s on 16 vCPUs (AMD EPYC).", "rev-vdW-DF2 relaxation of a slab in our DFT code (54 atoms): 18 s on 16 vCPUs (AMD EPYC).", "rev-vdW-DF2 single point on a slab in our DFT code, with a search for lower electronic states, 3 runs (54 to 60 atoms): 11 to 150 s each on 16 vCPUs (AMD EPYC).", "r²SCAN+rVV10 single point on a slab in our DFT code, with a search for lower electronic states, 2 runs (54 to 60 atoms): 85 to 105 s each on 16 vCPUs (AMD EPYC, Intel Xeon).", "optB88-vdW single point on a slab in our DFT code, with a search for lower electronic states, 2 runs (54 to 60 atoms): 32 to 50 s each on 16 vCPUs (AMD EPYC, Intel Xeon).", "RPBE single point on a slab in our DFT code, with a search for lower electronic states, 2 runs (54 to 60 atoms): 16 to 35 s each on 16 vCPUs (AMD EPYC, Intel Xeon).", "searches for saddles and their ends with a learned potential, and not DFT (60 atoms): 21 s on one shared H100.", "rev-vdW-DF2 force constants of an adsorbate by finite differences in our DFT code (60 atoms): 460 s on 16 vCPUs (Intel Xeon)."]}